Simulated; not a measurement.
{"formula": "Mg2Pt3Ge", "space_group": "P6_3/mmc", "property": "relaxed structure and formation energy", "method": {"name": "r²SCAN", "program": "our DFT code", "known_error": "On alloys and other crystals with few anions or none in our tests, it missed measured formation enthalpies by 0.05 eV per atom and volumes by 1.5% on average. Its competing phases and elements may have used any of our builds. Put on one zero, their energies agreed within 0.13 meV per atom in nine of ten, but about one magnetic run in fifty ended in another state."}, "notes": ["A learned potential took the relaxation's first steps, and DFT finished it. No distortion of lower symmetry was looked for, except any that an order of spins or orbitals brings, so the crystal may be unstable against one.", "The values with spin–orbit coupling rest on a further run, with no atom moved. All the others leave it out. In our tests on six compounds, our DFT code and VASP differed by 0.01 eV per atom on average in the coupling's effect on the formation energy.", "The hull is built from a list of measured and predicted phases of these elements, in the same method. Most of those were relaxed by a learned potential and then loosely by DFT, which in a few left the potential's cell as it was.", "In our tests the cohesive energies of 22 transition metals missed by 0.4 eV per atom on average, and a compound carries its elements' errors in proportion.", "The states at the Fermi level are averaged over about 0.1 eV.", "The formation energy is relative to hcp Mg, fcc Pt and diamond Ge.", "Our list of phases has no other structure of this formula, so none was compared."], "values": {"formation_energy_eV_per_atom": -0.739, "energy_above_hull_meV_per_atom": 36, "cohesive_energy_eV_per_atom": 4.8, "band_gap_eV": 0.0, "states_at_fermi_level_per_eV_per_atom": 0.31, "unenhanced_sommerfeld_coefficient_mJ_per_K2_per_mol_of_atoms": 0.72, "density_g_per_cm3": 11.83, "volume_Å3_per_atom": 16.53, "magnetic_order": "none", "formation_energy_with_spin_orbit_eV_per_atom": -0.713, "band_gap_with_spin_orbit_eV": 0.0, "states_at_fermi_level_with_spin_orbit_per_eV_per_atom": 0.28, "dimensions_of_bonding": 3, "is_polar": false, "nearest_neighbours_Å": {"Pt–Ge": 2.53, "Mg–Pt": 2.88}, "neighbours": {"Mg": "9 Pt (3 at 2.88 and 6 at 3.07 Å), 4 Mg (1 at 2.89 and 3 at 3.29 Å) and 3 Ge at 3.17 Å", "Pt": "2 Ge at 2.53 Å, 4 Pt (2 at 2.64 and 2 at 2.79 Å) and 6 Mg (2 at 2.88 and 4 at 3.07 Å)", "Ge": "6 Pt at 2.53 Å and 6 Mg at 3.17 Å [distorted icosahedron]"}, "shortest_distances_of_other_pairs_Å": {"Ge–Ge": 3.89}, "lowest_mixture_of_other_formulas": [{"formula": "Mg4Pt7Ge6", "space_group": "Im-3m", "share_of_atoms": 0.378, "formation_energy_eV_per_atom": -0.669, "structure_is_by_analogy": true}, {"formula": "MgPt", "space_group": "P4/mmm", "share_of_atoms": 0.356, "formation_energy_eV_per_atom": -0.912, "structure_is_by_analogy": true}, {"formula": "Mg2Pt5Ge", "space_group": "Pbam", "share_of_atoms": 0.267, "formation_energy_eV_per_atom": -0.741, "structure_is_from": "Alexandria"}], "energy_above_that_mixture_meV_per_atom": 36}, "structure": {"cell": {"a": 5.422, "c": 7.79}, "sites": [["Mg", "4f", "1/3", "2/3", 0.0643], ["Pt", "6h", 0.8287, 0.6574, 0.25], ["Ge", "2a", 0, 0, 0]], "relaxed_in": "r²SCAN", "before_relaxation": {"source": "a calculated one from the Alexandria database", "space_group": "P6_3/mmc", "cell": {"a": 5.46, "c": 7.875}, "sites": [["Mg", "4f", "1/3", "2/3", 0.0642], ["Pt", "6h", 0.8287, 0.6574, 0.25], ["Ge", "2a", 0, 0, 0]]}}, "notes_on_the_results": {"notes": ["The relaxed crystal is itself among the listed phases, one from Alexandria.", "No lower state came from starting with parallel spins."]}, "run_times": {"relaxation_and_ground_state": ["The learned potential PET-MAD, first guess at the structure, which DFT may not use (12 atoms): 16 s on 4 vCPUs (AMD EPYC).", "Our DFT code, r²SCAN single point, 5 runs (12 atoms): from 8 s (245 k-points, light settings) to 15 s (567 k-points) on 4 vCPUs (AMD EPYC), summing to 61 s.", "Our DFT code, r²SCAN relaxation (12 atoms, 245 k-points, 5 steps): 7 s on 16 vCPUs (AMD EPYC).", "Our DFT code, r²SCAN single point with band energies (12 atoms, 320 k-points, bands at 109 k-points): 11 s on 16 vCPUs (AMD EPYC).", "Our DFT code, r²SCAN single point with density of states (12 atoms, 108 k-points, 864-point k-mesh for the density of states): 21 s on 4 vCPUs (AMD EPYC).", "Our DFT code, r²SCAN+SOC single point with density of states (12 atoms, 108 k-points, 864-point k-mesh for the density of states): 26 s on 16 vCPUs (AMD EPYC).", "Together these used 18 vCPU-minutes."]}}